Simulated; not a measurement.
{"material": "amorphous SiO₂/largely crystalline HfO₂ with an oxide layer of 50% Ca and 50% Y", "family": "dipole layers between amorphous silica and largely crystalline hafnia", "design": {"dopant": "Ca", "codopant": "Y", "share": 50}, "added_cations_1e14_per_cm2": {"Ca": 3.63, "Y": 3.63}, "method": "Learned potentials made this structure. NEP89 quenched the two films, and PET-MAD relaxed them, and then, with every mass set to 25 u, melted the middle of the stack at 5000 K, held it at 3200 K for 4.5 ps, cooled it to 1400 K in 9 ps and then to 100 K, and relaxed it. r²SCAN at 500 eV (PAW, Γ point, dipole correction) then relaxed it for up to 12 steps, towards 0.12 eV/Å. Atoms tagged 0 stayed where the potentials put them, and those tagged 2 moved as one body. The undoped stacks' and crystalline oxides' values were calculated beforehand in the DFT code, with the same PAW files. A threshold shift is the vacuum step of a blank, which is the same stack with a layer of HfO₂, less this stack's.", "check_against_measurements": "This method missed its check: for six elements, differences between mean shifts were 0.32 V off, where 0.25 was allowed and predicting no change gives 0.44. That supports a large change's direction, and not its size. The other quantities are unchecked. No measured shift was compared for Ca. Measured with Y alone, in other stacks: −0.14 V for 0.1 nm of its oxide, and −0.22 V for 0.7 nm (Zheng et al., IEEE Transactions on Electron Devices, 2022).", "limits": "There is no silicon channel, gate metal or fixed charge, and the layer was put at the interface by hand. The potentials have no explicit long-range electrostatics. PET-MAD's energies favour large dipoles more than r²SCAN's do, so it probably exaggerates differences between layers. The slab's free faces can set its gap. The melt's height is fixed by an assumed volume for each oxide, which the added thickness mostly repeats.", "note": "This is one small glass. Its step scatters from glass to glass by 0.6 to 1.2 V, depending on the layer, so only the mean of many is a prediction. A state's shares are as the DFT code divides it among the atoms, and another division would give other shares.", "zero_of_the_shifts": "The blank only adds HfO₂ to HfO₂, which should shift nothing, yet its vacuum step lies 0.26 ± 0.05 V from that of the stack with no layer, for an unknown cause. So the zero of these shifts is unsure by about that much, and those from the blank were mostly more negative than the measured ones.", "threshold_shift_of_all_cells_V": {"mean": -0.735, "standard_error": 0.08, "cells": 128, "mean_from_the_stack_with_no_layer": -0.47}, "r2SCAN": {"vacuum_step_hafnia_less_silica_eV": -0.325, "slab_gap_eV": 3.814, "highest_filled_state_shares": {"O": 0.95, "Si": 0.0, "Hf": 0.05, "Y": 0.0, "Ca": 0.0}, "lowest_empty_state_shares": {"O": 0.55, "Si": 0.04, "Hf": 0.22, "Y": 0.16, "Ca": 0.03}, "threshold_shift_V": -0.965, "largest_force_left_eV_per_angstrom": 0.108, "dopants": {"Ca": {"effective_coordination_number": 4.96, "oxygen_bond_angstrom": 2.379, "share_of_its_oxygens_on_Si": 0.18, "share_of_its_oxygens_on_Hf": 0.91}, "Y": {"effective_coordination_number": 5.29, "oxygen_bond_angstrom": 2.255, "share_of_its_oxygens_on_Si": 0.71, "share_of_its_oxygens_on_Hf": 0.47}}, "Si_O_Si_bridges": 39, "oxygens_on_one_Si": 18, "O_O_bonds": 0}, "structure_from_the_learned_potentials": {"cell_angstrom": [10.5, 10.5, 29.0], "elements": "O O O Si O Si Si Si Si O O O Si O O Si O O Si O Si O O Si O Si O Si O Si O O O O O Si O O Si O Si O O O O O O Si O O O O O O O Si O Si Si Si Si O Si O O O O O Si O O O O Hf O Hf Hf O O O O O O O O O Hf Hf O O O Hf O Hf O O O O Hf O Hf O O O Hf O Hf Hf O O O O Hf Hf Hf O Hf Hf O Hf O O O Hf Hf Hf O O O Hf O Hf O O O O O O O O Hf O O O O Y O Ca Y O O O O O Ca O Y Ca Y O Ca O", "tags": "101001111001011111000011000010001111110101010010000100011110101101010100221221221222211121211122222122112111212212211112111122121221112121111222111111111111111111", "positions_angstrom": [[3.057, 5.24, 10.213], [8.64, 5.703, 7.647], [2.428, 9.846, 9.206], [5.654, 4.928, 6.837], [6.681, 10.021, 8.947], [6.136, 1.018, 9.237], [9.405, 8.007, 15.525], [1.87, 7.469, 12.342], [1.737, 4.883, 9.364], [6.353, 4.644, 8.284], [8.553, 8.902, 7.529], [1.216, 2.427, 12.398], [1.719, 0.686, 8.628], [8.611, 0.533, 12.344], [6.668, 4.061, 12.115], [9.784, 5.973, 13.232], [4.908, 1.151, 10.31], [9.66, 2.229, 10.917], [2.967, 1.622, 6.059], [2.766, 3.223, 5.748], [8.082, 9.222, 9.026], [2.188, 3.916, 8.117], [7.465, 7.972, 9.907], [0.739, 2.598, 10.885], [8.873, 7.211, 5.5], [7.969, 4.474, 8.494], [9.904, 9.843, 5.488], [2.728, 4.519, 6.702], [0.261, 7.536, 16.252], [0.227, 0.651, 6.029], [0.451, 7.987, 6.869], [4.494, 1.259, 5.566], [6.107, 6.227, 11.031], [9.11, 10.172, 9.864], [8.201, 4.607, 10.049], [2.976, 8.35, 9.484], [1.479, 1.615, 9.886], [4.671, 8.606, 18.371], [8.563, 2.838, 6.106], [4.24, 2.84, 12.458], [8.208, 5.837, 6.076], [7.375, 1.665, 10.078], [2.876, 1.287, 7.653], [5.906, 1.05, 12.934], [8.455, 3.114, 7.72], [5.592, 3.574, 5.972], [0.641, 6.424, 12.465], [9.53, 8.482, 6.315], [0.432, 0.506, 7.644], [6.58, 5.996, 6.029], [1.726, 0.815, 5.367], [2.069, 7.889, 10.766], [4.114, 5.325, 6.963], [0.811, 6.047, 8.656], [7.326, 1.817, 5.691], [2.78, 6.539, 16.559], [3.474, 0.339, 12.454], [4.642, 1.281, 11.912], [5.988, 7.909, 10.696], [1.43, 6.865, 7.404], [8.656, 0.95, 10.803], [1.761, 5.754, 6.252], [7.434, 5.236, 11.312], [0.741, 4.104, 10.358], [8.563, 4.352, 5.42], [5.905, 8.696, 12.087], [5.712, 1.647, 7.804], [4.582, 8.132, 9.86], [5.797, 2.002, 6.233], [1.682, 8.681, 13.395], [2.737, 7.598, 8.034], [9.898, 2.016, 5.725], [8.196, 3.025, 21.82], [9.67, 10.024, 23.204], [5.662, 8.911, 15.053], [9.672, 3.024, 23.204], [1.833, 8.274, 22.101], [9.776, 9.556, 15.092], [0.466, 4.772, 23.572], [2.946, 6.524, 21.817], [9.154, 7.138, 14.178], [5.667, 6.526, 21.623], [8.525, 1.275, 23.633], [3.274, 4.774, 23.631], [8.194, 6.527, 21.821], [4.431, 6.251, 16.736], [5.573, 2.932, 19.499], [0.514, 4.103, 16.016], [0.465, 8.275, 23.575], [6.705, 6.534, 17.961], [5.666, 10.024, 21.624], [5.676, 10.058, 19.431], [6.9, 1.271, 19.913], [0.714, 6.655, 19.443], [0.419, 3.023, 21.616], [5.714, 1.274, 23.58], [2.948, 3.024, 21.816], [8.525, 8.276, 23.633], [4.42, 3.023, 23.207], [4.583, 1.168, 18.876], [7.083, 1.275, 22.108], [3.272, 1.275, 23.63], [4.208, 4.092, 18.605], [1.789, 8.283, 20.053], [7.085, 4.775, 22.107], [6.928, 8.374, 20.052], [4.794, 4.147, 16.605], [0.79, 10.074, 19.409], [0.417, 10.023, 21.618], [9.005, 3.344, 19.043], [0.417, 6.525, 21.618], [8.526, 4.777, 23.632], [8.004, 4.787, 18.178], [7.081, 8.276, 22.11], [1.835, 4.772, 22.101], [9.937, 0.973, 19.047], [1.321, 9.282, 15.67], [8.192, 7.99, 18.584], [9.26, 6.218, 18.906], [4.417, 10.024, 23.208], [1.279, 4.774, 19.989], [2.138, 6.571, 18.032], [6.722, 4.623, 19.939], [6.281, 2.946, 13.724], [1.834, 1.274, 22.101], [9.67, 6.525, 23.204], [9.212, 4.575, 16.598], [5.714, 4.773, 23.577], [2.778, 0.039, 15.085], [4.418, 6.523, 23.207], [5.669, 3.023, 21.623], [5.774, 8.054, 16.811], [3.813, 2.65, 15.822], [1.463, 10.072, 17.5], [3.272, 8.274, 23.629], [1.14, 3.139, 17.65], [0.465, 1.275, 23.572], [2.883, 7.937, 15.738], [0.703, 2.341, 15.061], [6.967, 9.695, 17.855], [0.369, 2.859, 19.479], [2.945, 10.024, 21.817], [8.194, 10.025, 21.82], [5.713, 8.274, 23.582], [9.951, 8.588, 19.128], [3.933, 8.999, 13.713], [8.073, 7.94, 16.439], [7.32, 9.744, 13.612], [4.27, 5.087, 11.864], [10.044, 4.54, 13.935], [8.577, 5.92, 12.152], [1.796, 1.332, 19.95], [2.204, 5.23, 15.767], [5.6, 4.437, 14.775], [2.8, 1.451, 17.52], [7.842, 2.28, 14.592], [2.652, 1.879, 14.037], [4.82, 6.335, 19.44], [9.697, 2.288, 13.508], [6.485, 3.322, 17.558], [8.137, 1.399, 17.954], [3.346, 6.831, 12.768]]}, "structure_after_r2SCAN": {"cell_angstrom": [10.5, 10.5, 29.0], "elements": "O O O Si O Si Si Si Si O O O Si O O Si O O Si O Si O O Si O Si O Si O Si O O O O O Si O O Si O Si O O O O O O Si O O O O O O O Si O Si Si Si Si O Si O O O O O Si O O O O Hf O Hf Hf O O O O O O O O O Hf Hf O O O Hf O Hf O O O O Hf O Hf O O O Hf O Hf Hf O O O O Hf Hf Hf O Hf Hf O Hf O O O Hf Hf Hf O O O Hf O Hf O O O O O O O O Hf O O O O Y O Ca Y O O O O O Ca O Y Ca Y O Ca O", "tags": "101001111001011111000011000010001111110101010010000100011110101101010100221221221222211121211122222122112111212212211112111122121221112121111222111111111111111111", "positions_angstrom": [[3.013, 5.205, 10.255], [8.64, 5.703, 7.647], [2.42, 9.844, 9.195], [5.654, 4.928, 6.837], [6.681, 10.021, 8.947], [6.122, 1.01, 9.229], [9.348, 7.996, 15.435], [1.813, 7.447, 12.289], [1.719, 4.874, 9.363], [6.353, 4.644, 8.284], [8.553, 8.902, 7.529], [1.158, 2.476, 12.364], [1.719, 0.686, 8.628], [8.559, 0.52, 12.327], [6.672, 4.005, 12.11], [9.733, 5.967, 13.149], [4.874, 1.13, 10.266], [9.627, 2.204, 10.89], [2.967, 1.622, 6.059], [2.766, 3.223, 5.748], [8.082, 9.222, 9.026], [2.188, 3.916, 8.117], [7.448, 7.956, 9.874], [0.694, 2.602, 10.85], [8.873, 7.211, 5.5], [7.969, 4.474, 8.494], [9.904, 9.843, 5.488], [2.728, 4.519, 6.702], [0.19, 7.512, 16.168], [0.227, 0.651, 6.029], [0.451, 7.987, 6.869], [4.494, 1.259, 5.566], [6.073, 6.183, 10.993], [9.102, 10.168, 9.862], [8.183, 4.561, 10.048], [2.974, 8.348, 9.473], [1.473, 1.611, 9.885], [4.559, 8.574, 18.234], [8.563, 2.838, 6.106], [4.2, 2.82, 12.399], [8.208, 5.837, 6.076], [7.349, 1.665, 10.071], [2.876, 1.287, 7.653], [5.84, 1.007, 12.89], [8.455, 3.114, 7.72], [5.592, 3.574, 5.972], [0.599, 6.387, 12.384], [9.53, 8.482, 6.315], [0.432, 0.506, 7.644], [6.58, 5.996, 6.029], [1.726, 0.815, 5.367], [2.05, 7.873, 10.724], [4.114, 5.325, 6.963], [0.811, 6.047, 8.656], [7.326, 1.817, 5.691], [2.703, 6.497, 16.412], [3.399, 0.33, 12.36], [4.591, 1.262, 11.861], [5.978, 7.871, 10.664], [1.43, 6.865, 7.404], [8.62, 0.938, 10.791], [1.761, 5.754, 6.252], [7.395, 5.195, 11.294], [0.664, 4.089, 10.284], [8.563, 4.352, 5.42], [5.887, 8.652, 12.051], [5.712, 1.647, 7.804], [4.578, 8.123, 9.828], [5.797, 2.002, 6.233], [1.595, 8.67, 13.313], [2.737, 7.598, 8.034], [9.898, 2.016, 5.725], [8.065, 2.989, 21.654], [9.539, 9.988, 23.039], [5.578, 8.904, 14.943], [9.541, 2.988, 23.039], [1.702, 8.238, 21.936], [9.713, 9.546, 15.012], [0.335, 4.736, 23.407], [2.815, 6.488, 21.651], [9.121, 7.142, 14.081], [5.536, 6.49, 21.458], [8.394, 1.239, 23.468], [3.142, 4.738, 23.466], [8.063, 6.491, 21.655], [4.347, 6.22, 16.601], [5.474, 2.879, 19.347], [0.437, 4.1, 15.894], [0.334, 8.239, 23.41], [6.614, 6.497, 17.794], [5.534, 9.988, 21.458], [5.565, 10.022, 19.281], [6.791, 1.236, 19.743], [0.605, 6.621, 19.277], [0.288, 2.987, 21.451], [5.583, 1.238, 23.414], [2.817, 2.988, 21.651], [8.394, 8.24, 23.468], [4.288, 2.987, 23.041], [4.474, 1.13, 18.729], [6.952, 1.239, 21.943], [3.141, 1.239, 23.464], [4.104, 4.025, 18.431], [1.674, 8.244, 19.886], [6.953, 4.739, 21.941], [6.819, 8.342, 19.888], [4.734, 4.132, 16.471], [0.687, 10.046, 19.252], [0.286, 9.987, 21.452], [8.886, 3.295, 18.893], [0.286, 6.489, 21.452], [8.395, 4.741, 23.467], [7.911, 4.756, 18.048], [6.95, 8.24, 21.944], [1.704, 4.737, 21.936], [9.85, 0.942, 18.824], [1.261, 9.267, 15.561], [8.094, 7.963, 18.434], [9.139, 6.192, 18.783], [4.286, 9.988, 23.042], [1.159, 4.738, 19.83], [2.042, 6.487, 17.874], [6.594, 4.594, 19.771], [6.196, 2.903, 13.717], [1.703, 1.239, 21.935], [9.539, 6.489, 23.039], [9.146, 4.563, 16.482], [5.583, 4.738, 23.412], [2.714, 0.016, 14.976], [4.286, 6.487, 23.042], [5.538, 2.987, 21.457], [5.669, 8.02, 16.687], [3.845, 2.594, 15.649], [1.415, 10.056, 17.375], [3.141, 8.238, 23.464], [1.059, 3.143, 17.513], [0.334, 1.239, 23.407], [2.809, 7.911, 15.624], [0.63, 2.319, 14.981], [6.854, 9.664, 17.71], [0.257, 2.831, 19.323], [2.814, 9.989, 21.652], [8.063, 9.989, 21.655], [5.582, 8.238, 23.417], [9.856, 8.561, 18.934], [3.872, 9.0, 13.621], [7.988, 7.943, 16.295], [7.283, 9.685, 13.581], [4.244, 5.079, 11.907], [9.961, 4.526, 13.84], [8.524, 5.952, 12.077], [1.68, 1.312, 19.786], [2.15, 5.198, 15.589], [5.522, 4.494, 14.631], [2.714, 1.455, 17.399], [7.763, 2.255, 14.584], [2.586, 1.858, 13.946], [4.723, 6.292, 19.302], [9.613, 2.267, 13.464], [6.397, 3.284, 17.394], [8.032, 1.367, 17.761], [3.29, 6.83, 12.737]]}, "run_times": ["melt and quench of 2 cells with the learned potential PET-MAD, 64 runs (162 atoms): 2,284 to 5,014 s each on 4 vCPUs (AMD EPYC, Intel Xeon).", "r²SCAN relaxation, 128 runs (162 atoms): 101 to 951 s each on 16 vCPUs (AMD EPYC, Intel Xeon).", "HSE06 single point, 4 runs (162 atoms): 421 to 576 s each on 16 vCPUs (AMD EPYC)."]}